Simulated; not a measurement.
{"formula": "ZnSnAs2", "space_group": "I-42d", "property": "the gap and the moments in a hybrid functional", "method": {"name": "a hybrid functional, starting from the crystal as relaxed in r²SCAN+rVV10", "program": "dft", "settings": {"hybrid": "r2SCAN0"}, "run_in": "r²SCAN0", "as_run": ["The DFT code calculated the crystal as relaxed in r²SCAN+rVV10, with no atom moved, in r²SCAN0, which has 25% exact exchange at every range, with the rest of exchange and correlation from r²SCAN."], "in_general": "Bands and any moments are made self-consistent in the hybrid from the ground state's magnetic order, with atoms held and without spin–orbit coupling. The less a crystal screens, the more exact exchange it needs. In our tests against 125 nonmagnetic solids' measured gaps, HSE06 was mostly nearer where PBE0 gave under 5 eV, which averaged 0.5 too wide. PBE0 was nearer above. Beyond 6.5 eV both fell short. The DFT code gives the levels and the moments, and our own scripts find the band edges among them."}, "notes": ["The DFT code calculated the crystal as relaxed in r²SCAN+rVV10, with no atom moved, in r²SCAN0, which has 25% exact exchange at every range, with the rest of exchange and correlation from r²SCAN."], "structure": {"cell": {"a": 5.84, "c": 11.715}, "sites": [["Zn", "4a", 0, 0, 0], ["Sn", "4b", 0, 0, 0.5], ["As", "8d", 0.2262, 0.25, 0.125]], "relaxed_in": "r²SCAN+rVV10", "starting_structure": "a measured one from the Crystallography Open Database"}, "values": {"band_gap_by_r²SCAN0_in_eV": 1.55}, "notes_on_the_results": {"notes": ["Band gap (r²SCAN0): 1.55 eV, direct, at Γ. r²SCAN+rVV10's own gap is 0.37 eV, and direct."]}, "run_times": {"this_calculation": ["r²SCAN0 single point (8 atoms, 75 k-points): 86 s on 16 vCPUs (Intel Xeon).", "r²SCAN0 single point with band energies (8 atoms, 75 k-points, bands at 2 k-points): 61 s on 16 vCPUs (Intel Xeon).", "Together these used 39 vCPU-minutes."]}}